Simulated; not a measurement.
{"formula": "Y12Fe6Al", "space_group": "Im-3", "property": "relaxed structure and formation energy", "method": {"name": "r²SCAN", "program": "dft", "known_error": "On magnetic metals in our tests, it missed measured formation enthalpies by 0.08 eV per atom and volumes by 2% on average. Its competing phases and elements may have used any of our builds. Put on one zero, their energies agreed within 0.13 meV per atom in nine of ten, but about one magnetic run in fifty ended in another state."}, "notes": ["A learned potential took the relaxation's first steps, and DFT finished it. No distortion of lower symmetry was looked for, except any that an order of spins or orbitals brings, so the crystal may be unstable against one.", "The hull is built from a list of measured and predicted phases of these elements, in the same method. Most of those were relaxed by a learned potential and then loosely by DFT, which in a few left the potential's cell as it was.", "In our tests the cohesive energies of 22 transition metals missed by 0.4 eV per atom on average, and a compound carries its elements' errors in proportion.", "The states at the Fermi level are averaged over about 0.1 eV.", "The formation energy is relative to hcp Y (ferromagnetic in r²SCAN, unlike the real metal; the moments lower that metal by about 40 meV per Y atom), ferromagnetic bcc Fe and fcc Al.", "Our list of phases has no other structure of this formula, so none was compared.", "r²SCAN puts the magnetic metals Cr, Fe and Co too low in energy beside many of their compounds, so one that has been made can seem unstable, most of all where that element is among its competing phases. In our tests, the formation energies of CoSb, Co₂P, Zr₂Co, HfCo₂, FeGe, FeSi and Cr₃Si lay about 0.1 to 0.2 eV per atom above measured ones, but those of Pt's alloys with Cr or Fe (CrPt₃, FePt, FePt₃ and Fe₃Pt) lay about as far below.", "r²SCAN can give a metal moments that are too large, or that the real one lacks, and can choose the wrong order."], "structure": {"cell": {"a": 9.808}, "sites": [["Y", "24g", 0, 0.1925, 0.2948], ["Fe", "12e", 0.1118, 0, 0.5], ["Al", "2a", 0, 0, 0]], "relaxed_in": "r²SCAN", "before_relaxation": {"source": "a calculated one from the Alexandria database", "space_group": "Im-3", "cell": {"a": 9.726}, "sites": [["Y", "24g", 0, 0.1938, 0.2964], ["Fe", "12e", 0.1093, 0, 0.5], ["Al", "2a", 0, 0, 0]]}}, "values": {"formation_energy_eV_per_atom": 0.025, "energy_above_hull_meV_per_atom": 85, "cohesive_energy_eV_per_atom": 4.24, "band_gap_eV": 0.0, "states_at_fermi_level_per_eV_per_atom": 0.84, "unenhanced_sommerfeld_coefficient_mJ_per_K2_per_mol_of_atoms": 1.99, "density_g_per_cm3": 5.03, "volume_Å3_per_atom": 24.83, "magnetic_order": "ferromagnetic", "kind_of_order_is_decided_in_this_method": true, "net_moment_μB_per_formula_unit": 9.01, "dimensions_of_bonding": 3, "is_polar": false, "nearest_neighbours_Å": {"Fe–Fe": 2.19, "Y–Fe": 2.78, "Y–Al": 3.45}, "neighbours": {"Y": "4 Fe (1 at 2.78, 2 at 2.97 and 1 at 3.51 Å), 1 Al at 3.45 Å and 8 Y (4 at 3.60 and 4 at 3.63 Å)", "Fe": "1 Fe at 2.19 Å and 8 Y (2 at 2.78, 4 at 2.97 and 2 at 3.51 Å)", "Al": "12 Y at 3.45 Å [icosahedron]"}, "lowest_mixture_of_other_formulas": [{"formula": "Y", "share_of_atoms": 0.444}, {"formula": "Y6Fe23", "space_group": "Fm-3m", "share_of_atoms": 0.398, "formation_energy_eV_per_atom": -0.017, "structure_is_from": "the Materials Project"}, {"formula": "Y2Al", "space_group": "Pnma", "share_of_atoms": 0.158, "formation_energy_eV_per_atom": -0.336, "structure_is_from": "the Materials Project"}], "energy_above_that_mixture_meV_per_atom": 85}, "notes_on_the_results": {"notes": ["The relaxed crystal is itself among the listed phases, one from Alexandria."]}, "run_times": {"relaxation_and_ground_state": ["The learned potential PET-OMat, first guess at the structure, which DFT may not use (19 atoms): 9 s on 4 vCPUs (AMD EPYC).", "r²SCAN single point, 3 runs (19 atoms): from 9 s (3×3×3 k-mesh, spin-polarised) to 21 s (4×4×4 k-mesh, spin-polarised, light settings) on 4 vCPUs (AMD EPYC), summing to 40 s.", "r²SCAN single point, 13 runs (spin-polarised): from 9 s (19 atoms, 5×5×5 k-mesh, light settings) to 3.4 min (38 atoms, 96 k-points) on 16 vCPUs (Intel Xeon), summing to 9.9 min.", "r²SCAN relaxation, 2 runs (spin-polarised, 5 steps): 16 s (19 atoms, 5×5×5 k-mesh) and 2.2 min (38 atoms, 54 k-points) on 16 vCPUs.", "r²SCAN single point with band energies (19 atoms, 6×6×6 k-mesh, bands at 35 k-points, spin-polarised): 19 s on 16 vCPUs (AMD EPYC).", "Together these used 3.5 vCPU-hours."]}}